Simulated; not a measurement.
{"formula": "Gd2HfO5", "space_group": "C2/c", "property": "band gap", "method": {"name": "HSE06, without phonons or spin–orbit coupling, but for the values that name the coupling", "program": "dft"}, "notes": ["HSE06's band edges were sought on its k-mesh, at points where the ground state's bands lie at or near their edges, and where its own levels pointed to a narrower gap. So a place that symmetry doesn't fix is usually taken from those bands, and is only rough.", "That is with the moments along c, and is only an estimate, since a magnet's band edges may be other states in the two methods.", "Coordinates of k are in the reciprocal axes of the conventional cell.", "The remaining notes are on the crystal's structure and ground state.", "r²SCAN can choose the wrong magnetic order, or give one to a crystal that really has none."], "caution": "The crystal's structure or ground state is in some doubt; see the notes after the results.", "structure": {"cell": {"a": 12.011, "b": 5.507, "c": 7.67, "beta": 113.87}, "sites": [["Gd", "8f", 0.1426, 0.4878, 0.2624], ["Hf", "4a", 0, 0, 0], ["O", "4e", 0, 0.1704, 0.25], ["O", "8f", 0.0761, 0.3221, 0.9624], ["O", "8f", 0.1711, 0.1599, 0.6421]], "relaxed_in": "r²SCAN", "starting_structure": "a calculated one from the Alexandria database"}, "values": {"band_gap_eV": 5.92, "gap_type": "indirect", "valence_top_at": "near k = (1.03, 0.22, −0.31)", "conduction_bottom_at": "Γ", "least_direct_gap_eV": 6.05, "least_direct_gap_at": "Γ", "band_gap_with_spin_orbit_eV": 5.89}, "ground_state": {"method": "r²SCAN", "program": "dft", "energy_above_hull_meV_per_atom": 60, "band_gap_eV": 4.68, "band_gap_with_spin_orbit_eV": 4.65, "magnetic_order": "antiferromagnetic"}, "notes_on_the_results": {"notes": ["The gap with spin–orbit coupling is HSE06's, less the 0.03 eV that the coupling takes from the gap in r²SCAN on this structure.", "The remaining notes are on the crystal's structure and ground state.", "Another structure of this formula, one from the Materials Project in space group Pnma, lies 11 meV per atom below the crystal."], "on_the_method": {"known_error": "In our tests on crystals other than halides to which it gave 4 to 6 eV, HSE06 missed 14 measured band gaps by 0.4 eV on average, nearly always too narrow, and 28 edges of absorption by as much, either way."}}, "run_times": {"this_property": ["HSE06 single point with band energies (16 atoms, 30 k-points, bands at 7 k-points, spin-polarised): 67 s on 16 vCPUs (AMD EPYC)."]}}